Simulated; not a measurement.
{"formula": "CaPb2Sn3Te6", "space_group": "C2/m", "property": "Mössbauer parameters", "of": {"nucleus": "119Sn"}, "method": {"name": "r²SCAN+rVV10", "program": "dft", "known_error": "In our tests its isomer shifts missed 27 measured ones by 0.12 mm/s on average, and its splittings were typically a quarter off, and too large for tin(II)."}, "notes": ["The parameters are for atoms at rest. Velocities are for the γ ray of 23.87 keV. The splitting has the sign of eQVzz, for the excited level's tabulated quadrupole moment Q of −132 mb (Stone, IAEA, INDC(NDS)-0833, 2021). A site's number counts its element's sites in the structure's order.", "The isomer shift is against CaSnO₃ or SnO₂, from the density at the nucleus by a straight line that is fitted to the measured shifts of 27 sites. How well it ranks similar crystals hasn't been tested.", "Spin–orbit coupling is left out, which can move the gradients at and beside Pb, Sn and Te. In our tests it moved some heavy elements' by next to nothing, and Bi's in Bi₂Se₃ by over half.", "The remaining notes are on the crystal's structure and ground state.", "The ground state's two gaps alone don't show whether spin–orbit coupling has inverted the bands.", "Without spin–orbit coupling, the gap in r²SCAN+rVV10 of a compound of Pb, Bi or Po can be far wider than the real one, as it is in PbTe and Bi₂Te₃.", "With spin–orbit coupling a gap in r²SCAN+rVV10 is usually too narrow, unless the bands are inverted, so it needn't be nearer the real one than the gap without."], "values": {"sites": {"Sn1": {"isomer_shift_mm_per_s": 3.73, "quadrupole_splitting_mm_per_s": 0.31, "Vzz_1e21_V_per_m2": -3.65, "asymmetry": 0.41, "Vzz_axis": "towards a neighbouring Te"}, "Sn2": {"isomer_shift_mm_per_s": 3.62, "quadrupole_splitting_mm_per_s": -0.17, "Vzz_1e21_V_per_m2": 2.01, "asymmetry": 0.1, "Vzz_axis": "along a"}}, "mean_isomer_shift_mm_per_s": 3.66}, "structure": {"cell": {"a": 19.739, "b": 4.519, "c": 9.067, "beta": 103.37}, "sites": [["Ca", "2a", 0, 0, 0], ["Pb", "4i", 0.3337, 0, 0.6676], ["Sn", "2c", 0, 0, 0.5], ["Sn", "4i", 0.3337, 0, 0.1666], ["Te", "4i", 0.1652, 0, 0.5875], ["Te", "4i", 0.1659, 0, 0.077], ["Te", "4i", 0.4976, 0, 0.2478]], "relaxed_in": "r²SCAN+rVV10", "starting_structure": "a calculated one from the Alexandria database"}, "ground_state": {"method": "r²SCAN+rVV10", "program": "dft", "energy_above_hull_meV_per_atom": 22, "magnetic_order": "none"}, "notes_on_the_results": {"notes": ["By Löwdin's projections, Sn1's valence shell holds 1.92 s and 1.83 p electrons, of which the p orbital along the axis of Vzz holds 0.64 electrons, and the two across it 0.60 each on average; Sn2's valence shell holds 1.90 s and 1.89 p electrons, of which the p orbital along the axis of Vzz holds 0.62 electrons, and the two across it 0.64 each on average. These counts move charge from anions to cations, so they compare only between sites with like neighbours, and to about 0.03 electron. In our tests an imbalance of under 0.2 electron followed the gradient poorly. In a few test crystals an s electron was worth about +3.6 mm/s of shift, and a p electron −0.4."]}, "run_times": {"this_property": ["r²SCAN+rVV10 single point with electric field gradients (12 atoms, 108 k-points): 9 s on 16 vCPUs (AMD EPYC).", "r²SCAN+rVV10 single point (12 atoms, 108 k-points): 9 s on 16 vCPUs (AMD EPYC).", "Together these used 4.8 vCPU-minutes."]}}